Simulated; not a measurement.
{"formula": "K2NaThF8", "space_group": "Pmmm", "property": "magnetocrystalline anisotropy and orbital moments", "method": {"name": "r²SCAN with spin–orbit coupling, by second variation with a local stand-in for r²SCAN's exchange–correlation kernel in the spins' response", "program": "dft", "known_error": "Our tests hardly cover such a crystal, and so don't give its error."}, "notes": ["These values belong to the calculated collinear order, which may well not be the real one, and another order would have others.", "Orbital moments are means over a site's atoms, within atomic spheres, in second variation, and positive where parallel to the atom's spin.", "With so heavy an element, second variation can be a third off a self-consistent result.", "The finest k-mesh has 512 points, with 114 empty bands and a smearing of 0.05 eV.", "The anisotropy is for 0 K, and includes the dipolar energy. We haven't tested the orbital moments against measurements.", "An element's sites are numbered as they come in the structure.", "The remaining notes are on the crystal's structure and ground state.", "Where the moments lie on non-metals, the gap in r²SCAN can be far narrower than a hybrid functional's.", "r²SCAN can choose the wrong magnetic order, or give one to a crystal that really has none."], "caution": "Some of these results are doubtful; see the notes after them.", "values": {"anisotropy_constant_MJ_per_m3": 0.015, "anisotropy_energy_meV_per_magnetic_atom": 0.0091, "easy_axis": "b", "hard_axis": "c", "direction_is_clear_of_the_known_error": false, "spin_magnetisation_T": 0.06, "orbital_moments_μB": {"spins along b": {"F1": 0.0}, "spins along a": {"F1": 0.005}}}, "structure": {"cell": {"a": 4.209, "b": 5.941, "c": 7.843}, "sites": [["K", "2q", 0, 0, 0.2388], ["Na", "1f", 0.5, 0.5, 0], ["Th", "1h", 0.5, 0.5, 0.5], ["F", "2m", 0, 0.3351, 0], ["F", "2n", 0, 0.2897, 0.5], ["F", "4v", 0.5, 0.2686, 0.2712]], "relaxed_in": "r²SCAN", "starting_structure": "a calculated one from the Alexandria database"}, "ground_state": {"method": "r²SCAN", "program": "dft", "energy_above_hull_meV_per_atom": 45, "magnetic_order": "ferromagnetic", "kind_of_order_is_decided_in_this_method": false}, "notes_on_the_results": {"notes": ["These values may be far off, even in sign, since it is an insulator in which F's moment isn't that of a d shell.", "Spin–orbit coupling is added to the collinear state by second variation. In r²SCAN the spin moments within atomic spheres are F1 0.48 μB. Without spin–orbit coupling, and on a rough k-mesh, the gap is about 2.1 eV.", "The easiest direction comes out as b. Spins along a cost 0.0091 meV per magnetic atom more, and along c, the hardest, 0.0097. The barrier between the first two is K = 0.0149 MJ/m³. K is less than semilocal functionals usually miss by in an insulator, so which direction is easier isn't settled.", "In meV per magnetic atom, the energy along a less that along b is made of +0.0064 from spin–orbit coupling in second variation and +0.0027 from the dipolar fields of every atom's moment, an anion's too (without a sample's shape). Half the change in each element's spin–orbit energy is K −0.0001, Na +0.0000, Th −0.0001, F +0.0066. That splits what two elements cause together equally between them, and would add up to the first part if second order were exact.", "The anisotropy field 2|K|/M would be 0.63 T and the hardness 2.31, but no field, magnetic hardness or energy product is given as a value, since K's sign isn't settled.", "The remaining notes are on the crystal's structure and ground state.", "The magnetic order is undecided, since the lowest states are too close to rank with confidence."]}, "run_times": {"this_property": ["r²SCAN single point with force-theorem magnetic anisotropy (12 atoms, 64 k-points, spin-polarised): 73 s on 4 vCPUs (Intel Xeon).", "r²SCAN single point with force-theorem magnetic anisotropy (12 atoms, 64 k-points, 512-point k-mesh for the non-self-consistent bands, spin-polarised): 59 s on 16 vCPUs (Intel Xeon).", "pymatgen, Ewald sums of magnetic dipoles: 1 s on 4 vCPUs (Intel Xeon).", "Together these used 21 vCPU-minutes."]}}